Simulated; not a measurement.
{"formula": "C12H13N3", "space_group": "P-1", "property": "band gap", "method": {"name": "HSE06, without phonons or spin–orbit coupling, but for the values that name the coupling", "program": "dft", "known_error": ""}, "values": {"band_gap_eV": 3.19, "gap_type": "direct", "valence_top_at": "Γ", "conduction_bottom_at": "Γ", "least_direct_gap_eV": 3.19, "band_gap_with_spin_orbit_eV": 3.19}, "structure": {"cell": {"a": 6.811, "b": 7.425, "c": 10.209, "alpha": 98.21, "beta": 92.22, "gamma": 103.1}, "sites": [["C", "2i", 0.1192, 0.01, 0.3291], ["C", "2i", 0.1541, 0.2139, 0.1122], ["C", "2i", 0.1786, 0.2183, 0.3547], ["C", "2i", 0.2089, 0.3135, 0.4818], ["C", "2i", 0.2347, 0.5148, 0.7475], ["C", "2i", 0.2612, 0.5106, 0.5079], ["C", "2i", 0.2699, 0.5062, 0.2703], ["C", "2i", 0.2781, 0.6102, 0.6393], ["C", "2i", 0.2993, 0.6029, 0.3971], ["C", "2i", 0.3091, 0.6067, 0.1544], ["C", "2i", 0.3297, 0.8062, 0.6627], ["C", "2i", 0.3324, 0.149, 0.0526], ["H", "2i", 0.0367, 0.0417, 0.7133], ["H", "2i", 0.0266, 0.096, 0.1148], ["H", "2i", 0.1038, 0.3072, 0.0524], ["H", "2i", 0.1318, 0.9582, 0.4228], ["H", "2i", 0.1668, 0.6201, 0.1078], ["H", "2i", 0.1937, 0.2332, 0.5629], ["H", "2i", 0.2175, 0.9517, 0.2621], ["H", "2i", 0.2968, 0.0995, 0.9465], ["H", "2i", 0.3566, 0.7533, 0.4096], ["H", "2i", 0.3704, 0.037, 0.0994], ["H", "2i", 0.3845, 0.5343, 0.0791], ["H", "2i", 0.4054, 0.7451, 0.1891], ["H", "2i", 0.4666, 0.2641, 0.0635], ["N", "2i", 0.1977, 0.432, 0.8357], ["N", "2i", 0.2014, 0.3151, 0.2493], ["N", "2i", 0.3722, 0.9693, 0.6792]], "relaxed_in": "r²SCAN+rVV10", "starting_structure": "a measured one from the Crystallography Open Database"}, "ground_state": {"method": "r²SCAN+rVV10", "program": "dft", "energy_above_hull_meV_per_atom": 190, "band_gap_eV": 2.56, "magnetic_order": "none"}, "notes_on_the_results": {"notes": ["Spin–orbit coupling doesn't change the gap in r²SCAN on this structure, and so is taken not to change HSE06's."]}, "run_times": {"this_property": ["HSE06 single point with band energies (56 atoms, 24 k-points, bands at 4 k-points): 21 s on 32 vCPUs (AMD EPYC).", "r²SCAN single point, 2 runs (56 atoms): 7 s (24 k-points) and 16 s (80 k-points) on 16 vCPUs (AMD EPYC).", "r²SCAN single point with band energies, 2 runs (56 atoms, 24 k-points): 8 s (bands at 7 k-points) and 16 s (bands at 106 k-points) on 16 vCPUs (AMD EPYC).", "r²SCAN+SOC single point with band energies (56 atoms, 24 k-points, with a search for the band edges over many further k-points): 22 s on 16 vCPUs (AMD EPYC).", "Together these used 30 vCPU-minutes.", "Of these, the runs added for a study of the band edges with spin–orbit coupling (methods run: r²SCAN, r²SCAN+SOC) used 18 vCPU-minutes.", "A calculation may also rest on runs that weren't added for it."]}}